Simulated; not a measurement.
{"formula": "Nd2Sn2O7", "space_group": "Fd-3m", "property": "refractive index and optical absorption", "method": {"name": "r²SCAN by independent particles, moved to HSE06's gap, without excitons, local fields, phonons or spin–orbit coupling", "program": "our DFT code"}, "notes": ["The 4f electrons of Nd are held in the core, so every transition from or to them is missing, and the real crystal can absorb light below these onsets.", "The remaining notes are on the crystal's structure and ground state.", "Nd is calculated as trivalent, with its 4f electrons held in the core, so their moment and levels are left out. Its PAW file is pslibrary's, regenerated with an added f projector that was set by agreement with VASP.", "The gap in r²SCAN is usually too narrow, but the 4f levels that are left out, above all Pr's and Tb's, can really lie inside a wide gap, and make the real one narrower still.", "The ground state's values with spin–orbit coupling are our DFT code's without it, plus the changes that VASP finds in r²SCAN, since our DFT code can't add it with our PAW files that hold 4f electrons in the core."], "values": {"refractive_index_at_long_wavelengths": 1.97, "electronic_permittivity": 3.89, "refractive_index_at_589_nm": 2.01, "abbe_number": 39, "onset_of_direct_absorption_at_1_per_μm_eV": 4.98, "onset_above_band_gap_eV": 0.53, "onset_of_direct_absorption_at_10_per_μm_eV": 5.74, "direct_absorption_at_589_nm_per_μm": 0, "efficiency_of_an_ideal_solar_cell_0.5_μm_thick_by_direct_absorption_percent": 0.0}, "structure": {"origin_choice": 2, "cell": {"a": 10.616}, "sites": [["Nd", "16c", 0, 0, 0], ["Sn", "16d", 0.5, 0.5, 0.5], ["O", "8a", 0.125, 0.125, 0.125], ["O", "48f", 0.4175, 0.125, 0.125]], "relaxed_in": "r²SCAN", "starting_structure": "a calculated one from the Materials Project"}, "ground_state": {"method": "r²SCAN", "program": "our DFT code", "energy_above_hull_meV_per_atom": 0, "magnetic_order_without_4f_moments": "none"}, "notes_on_the_results": {"notes": ["Every transition is moved up by 0.90 eV, which makes the least direct gap 4.45 eV, as in HSE06. That is also its band gap.", "The transition across r²SCAN's least direct gap, at Γ, is forbidden or nearly so: its Kane energy 2|p|²/m is under 0.01 eV. The first transition at that point whose mean Kane energy is 1 eV or more lies 0.53 eV higher.", "Direct absorption that is under 1 per μm, but can still matter in a thick piece, begins at the least direct gap of 4.45 eV.", "Up to 11 eV, the mean ε₂, smoothed, has peaks of 2.1 at 6.4 eV and 6.0 at 8.1 eV.", "The onsets share the error of HSE06's gap. In our tests on crystals other than halides to which it gave 4 to 6 eV, HSE06 missed 14 measured band gaps by 0.4 eV on average, nearly always too narrow, and 28 edges of absorption by as much, either way."], "on_the_method": {"known_error": "We have no test with 4f electrons held in the core, and in our tests on 54 other crystals with direct gaps over 1.2 eV, it missed the refractive index measured below the gap by 3% on average."}}, "run_times": {"this_property": ["Our DFT code, HSE06 single point with band energies (22 atoms, 16 k-points, bands at 3 k-points): 34 s on 16 vCPUs (AMD EPYC).", "Our DFT code, r²SCAN single point with independent-particle optics, 2 runs (22 atoms, 4×4×4 k-mesh): 15 s (1 k-point for the optics, 58 empty bands) and 3.0 min (85 empty bands) on 4 vCPUs (AMD EPYC).", "Together these used 22 vCPU-minutes."]}}